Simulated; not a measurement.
{"formula": "La4CoN", "space_group": "C2/m", "property": "orbital make-up of the electronic states", "method": {"name": "r²SCAN+rVV10, with Löwdin's projections of the states", "program": "our DFT code", "known_error": "In our tests on 61 crystals, our DFT code and VASP agreed within 0.05 eV on a centre and 1 point on a share nine times in ten, but another choice of orbitals often changes a share by 10 to 60% of itself, and typically moves a centre by 0.1 eV, or by 0.3 for an early metal's d and 0.7 for a metal's p."}, "notes": ["Our DFT code projects the states on free atoms' orbitals, made orthogonal by Löwdin's method, and our own script averages over energy, so counts and shares are approximate.", "A shell's centre is the mean energy of the middle 80% of its filled states, over all its element's atoms, and its marks are the means around their 10% and 90% points. Its count includes its share of the bonds, so a formally empty shell has one too.", "What a shell has below the lowest energy that is counted, as in the 2s bands of N, O and F, is left out, so its count can be short.", "Energies are from the Fermi level, and states are counted down to −12 eV. A shell may have gaps between its marks, so its centre is a mean and needn't be a level. Weight in a distant band can pull a mark far out, and the centre too.", "Densities of states are of both spins, and are converged to about 5%, except beside narrow peaks and in dips. Those at the Fermi level are averaged over about 0.1 eV, so beside a steep edge they take in its tail.", "The rest of the states lies in shells that aren't named, such as most elements' outer s, or in no orbital, as between the atoms. Most metals' empty p shells aren't projected on, so their neighbours' counts and shares take in part of that weight.", "The d shell of La is wide enough to take in part of the neighbours' states, so its weight in the filled states and at the Fermi level can be too high.", "The f shell of La is empty in the free atom, so its count is mixed in from other states, and its weight in the filled states and at the Fermi level depends much on the projection."], "caution": "The crystal's structure or ground state is in some doubt; see the notes after the results.", "structure": {"cell": {"a": 13.35, "b": 3.971, "c": 6.559, "beta": 104.36}, "sites": [["La", "4i", 0.1094, 0, 0.3851], ["La", "4i", 0.3846, 0, 0.1485], ["Co", "2a", 0, 0, 0], ["N", "2d", 0, 0.5, 0.5]], "relaxed_in": "r²SCAN+rVV10", "starting_structure": "a calculated one from the Alexandria database"}, "values": {"filled_shells": {"La 5d": {"electrons_per_atom": 2.0, "centre_eV": -1.7, "lower_mark_eV": -3.3, "upper_mark_eV": -0.2}, "La 4f": {"electrons_per_atom": 0.2, "centre_eV": -1.69, "lower_mark_eV": -3.3, "upper_mark_eV": -0.2}, "Co 3d": {"electrons_per_atom": 7.9, "centre_eV": -1.9, "lower_mark_eV": -2.4, "upper_mark_eV": -1.2}, "N 2p": {"electrons_per_atom": 3.9, "centre_eV": -3.24, "lower_mark_eV": -3.6, "upper_mark_eV": -2.4}}, "states_at_the_fermi_level_per_eV_per_atom": 0.73, "mean_states_per_eV_per_atom_in_ranges_from_the_fermi_level": {"−1.5 to 0 eV": 0.73, "−0.3 to 0 eV": 0.91, "0 to 0.3 eV": 0.74, "0 to 1.5 eV": 1.2}, "shares_at_the_fermi_level_percent": {"La 5d": 67, "Co 3d": 8, "La 4f": 7, "N 2p": 2, "the rest": 16}, "states_at_the_fermi_level_per_eV_per_atom_of_its_element": {"La 5d": 0.73, "La 4f": 0.074, "Co 3d": 0.37, "N 2p": 0.098}}, "ground_state": {"method": "r²SCAN+rVV10", "program": "our DFT code", "energy_above_hull_meV_per_atom": 93, "magnetic_order": "ferromagnetic", "kind_of_order_is_decided_in_this_method": false}, "notes_on_the_results": {"notes": ["Within 1.5 eV of the Fermi level the density of states, per eV and atom and averaged over about 0.1 eV, is highest (1.48) at +0.70 eV. Within 1.5 eV of the Fermi level it is lowest (0.41) at −1.25 eV.", "The remaining notes are on the crystal's structure and ground state.", "The magnetic order is undecided, since no order with opposed spins was tried. DFT often gives a metal weak moments that the real one lacks, so this one's may not be real."]}, "run_times": {"this_property": ["Our DFT code, r²SCAN+rVV10 single point with density of states (6 atoms, 486 k-points, 3,179-point k-mesh for the density of states, spin-polarised): 6.0 min on 16 vCPUs (AMD EPYC).", "Our DFT code, r²SCAN+rVV10 single point with density of states (6 atoms, 1,764 k-points, 3,179-point k-mesh for the density of states, spin-polarised): 7.6 min on 32 vCPUs (AMD EPYC).", "Our DFT code, r²SCAN+rVV10 single point with density of states, with its SCF unconverged (6 atoms, 1,764 k-points, 3,179-point k-mesh for the density of states, spin-polarised): 5.4 min on 16 vCPUs (AMD EPYC).", "Together these used 7.1 vCPU-hours."]}}